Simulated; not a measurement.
{"material": "amorphous Zr₀.₈Al₀.₂O₁.₉ on GaN", "family": "amorphous insulators on GaN and silicon carbide", "design": {"channel": "GaN", "host": "Zr", "guest": "Al", "share": 0.2, "nitrogen": 0}, "what": "band alignment of amorphous Zr₀.₈Al₀.₂O₁.₉ on GaN(0001)", "method": "The line-up is the mean of 10 stacks in r²SCAN, and the insulator's edges are the median of 6 vibrating cells in dielectric-dependent PBE0. All were quenched with the learned potential PET-MAD. The channel's edges are HSE06's, with spin–orbit coupling. The code is our DFT code, but for the channel's lattice and spin–orbit shift and the permittivity, which are VASP's. The interfaces are abrupt, with no interlayer. A stack has a gap if r²SCAN gives it over 0.3 eV at its one k-point. The others are averaged in, and the barriers are unsound if they are the majority. The optical permittivity is from r²SCAN in VASP.", "check_against_measurements": {"summary": "Barriers for holes were compared with 18 photoemission values from three groups, mostly of simple oxides on GaN. A change of insulator within one group's values was 0.63 eV off, against 1.03 eV for predicting no change, but among the metal oxides alone it was hardly better than predicting no change. Barriers for electrons failed the same check (1.6 eV off, no better than no change), and oxynitrides, the interface's own dipole and the other properties are unchecked.", "properties": {"barrier for holes": {"bar": "missed, with an error in a change of 0.63 eV, where 0.5 was allowed and predicting no change gives 1.03", "least_change_taken_as_resolved": "0.65 eV"}}, "failed": {"barrier for electrons": "an error in a change of 1.63 eV, against a bar of 0.50 and 1.60 for predicting no change"}}, "known_limit": "Against 12 measured cases on GaN and SiC, ten of this method's conduction edges were within about 0.8 eV, as often high as low. MgO's was about 3 eV too low, and that of an oxide of Al and Ti 1.5 eV too high. So a change in the barrier for electrons between insulators was no better than predicting none.", "caveats": ["By our own rule, a cell is partly crystallised if its cations' strongest Bragg peak is over half a perfect crystal's. Glassy ones have 0.15 to 0.4 of it, and some lie between.", "The hybrid's gaps of these glasses can miss those of real films by about 2 eV either way. Silica's is 9.9 eV against a measured 8.9 (Afanas'ev and Stesmans, 2000), and MgO's barriers on GaN are 2.3 eV for holes and 0.1 for electrons, against a measured 1.2 and 2.8 (Supardan and colleagues, 2019)."], "against_photoemission": "This very pair wasn't compared. In the check's ZrO₂ on GaN, the insulator's conduction edge over the channel's valence edge is 0.32 eV below one group's measured value, and the barrier for holes is 0.75 eV above one group's measured value. This design may miss by another amount.", "percent_of_stacks_with_a_gap": 100.0, "channel_gap_ev": 3.154, "values": {"electron_barrier_ev": 1.656, "hole_barrier_ev": 0.987, "insulator_gap_ev": 5.798, "density_g_cm3": 4.822, "optical_permittivity": 4.134}, "standard_errors_of_sampling": {"electron_barrier_ev": 0.073, "hole_barrier_ev": 0.07, "insulator_gap_ev": 0.071, "density_g_cm3": 0.031, "optical_permittivity": 0.022}, "partly_crystallised_but_counted_with_the_rest": {"stacks": "0 of 10", "cells_of_the_glass": "0 of 6"}, "definitions": "The barrier for holes is the channel's valence edge less the insulator's, and that for electrons is the insulator's conduction edge less the channel's. By our own rule, the glass's valence edge passes over one filled level for every 20 anions, which in oxides usually puts it 0.2 to 0.7 eV under the highest, and with nitrogen can put it further. Its conduction edge passes over up to as many empty levels that are spread over fewer than ten atoms.", "run_times": ["r²SCAN and HSE06 on the channel's crystal in our DFT code (4 atoms): 11 s on 16 vCPUs (Intel Xeon).", "melt, quench and vibrations of the glass with PET-MAD, 6 runs (116 atoms): 927 to 3,151 s each on 4 vCPUs (AMD EPYC, Intel Xeon).", "r²SCAN relaxation of the glass in our DFT code, 6 runs (116 atoms): 116 to 660 s each on 16 vCPUs (AMD EPYC, Intel Xeon).", "levels of the glass in our DFT code, once with HSE06 and twice with dielectric-dependent PBE0, 6 runs (116 atoms): 345 to 671 s each on 16 vCPUs (AMD EPYC, Intel Xeon).", "melt and quench of the insulator on the channel with PET-MAD, 10 runs (293 atoms): 1,340 to 3,391 s each on 16 vCPUs (AMD EPYC, Intel Xeon).", "r²SCAN relaxation of the stack in our DFT code, 10 runs (383 atoms): 387 to 665 s each on 16 vCPUs (AMD EPYC, Intel Xeon)."]}